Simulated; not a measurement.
{"material": "amorphous Si₇₄Mg₂₀P₆ oxide", "nominal_atomic_percent": {"Mg": 7.07, "O": 64.66, "P": 2.12, "Si": 26.15}, "how_its_cells_were_made": "The learned potential PET-MAD-S 1.6 cooled 6 melts of about 99 atoms (starting temperature 3800 to 4500 K) at 83 to 98 K/ps, with its pressure corrected to DFT's, to 45% of their starting temperature, and then to 300 K in a few ps. VASP, in r²SCAN+rVV10 without spin, then relaxed each glass's atoms and volume at 0 K. Springs kept the hot anions from pairing. So fast a quench leaves more disorder than a real glass has, and the composition may really crystallise or unmix.", "cell": "Number 5 of 6. One cell's values scatter about the glass's.", "atoms_in_the_cell": {"Mg": 7, "O": 64, "P": 2, "Si": 26}, "structure": {"method": "A learned potential's quench, last relaxed in r²SCAN+rVV10 by our DFT code.", "cubic_cell_side_angstrom": 11.212, "positions_angstrom": {"Mg": [[4.37, 3.51, 8.75], [5.37, 7.45, 8.47], [8.39, 1.3, 9.62], [2.42, 5.96, 7.2], [8.64, 5.92, 9.89], [10.04, 10.68, 1.54], [8.63, 4.86, 1.14]], "O": [[3.37, 2.18, 5.69], [7.19, 2.28, 5.33], [9.33, 5.46, 8.06], [8.04, 2.13, 2.72], [9.43, 9.05, 2.22], [0.19, 10.03, 0.12], [3.35, 7.41, 8.11], [5.36, 2.68, 7.15], [2.18, 7.07, 5.61], [5.15, 8.75, 10.21], [4.85, 5.94, 3.05], [5.61, 6.95, 0.74], [4.86, 0.13, 10.39], [5.2, 4.41, 0.95], [8.67, 6.73, 0.87], [7.04, 7.17, 9.67], [1.43, 9.24, 7.23], [10.48, 1.0, 2.63], [0.08, 7.98, 4.49], [10.31, 9.76, 6.21], [10.27, 2.71, 6.77], [5.99, 0.17, 6.28], [8.68, 7.95, 5.12], [9.44, 0.27, 10.99], [10.49, 7.3, 6.88], [3.43, 4.33, 7.26], [6.37, 9.22, 4.78], [1.18, 7.85, 1.04], [10.72, 10.16, 8.85], [10.59, 5.06, 5.83], [0.54, 0.56, 7.1], [2.92, 9.71, 0.19], [3.98, 9.94, 5.63], [3.92, 11.05, 3.2], [10.24, 1.42, 9.06], [5.69, 2.59, 10.38], [1.8, 6.68, 3.26], [3.24, 2.29, 9.97], [3.34, 9.97, 8.82], [0.68, 5.55, 7.91], [2.26, 9.02, 3.92], [7.32, 8.91, 0.6], [7.52, 1.52, 7.99], [5.21, 5.01, 9.54], [4.86, 4.37, 5.09], [5.8, 8.86, 7.3], [3.14, 6.09, 1.07], [1.9, 0.29, 4.76], [1.18, 2.71, 8.48], [1.49, 8.34, 9.7], [10.03, 3.45, 1.59], [0.7, 5.23, 1.5], [6.91, 4.28, 3.55], [9.81, 3.22, 4.15], [7.54, 4.4, 10.83], [7.34, 7.61, 2.91], [6.46, 6.52, 5.05], [10.12, 4.9, 10.78], [0.99, 2.95, 5.03], [1.11, 0.74, 10.24], [4.12, 1.58, 1.17], [2.79, 2.23, 3.22], [1.03, 3.21, 11.14], [5.48, 2.0, 3.35]], "P": [[1.61, 7.69, 4.4], [10.56, 5.78, 7.28]], "Si": [[11.12, 4.2, 0.53], [2.15, 1.9, 4.67], [1.44, 9.01, 11.17], [6.91, 2.64, 3.78], [10.71, 3.48, 5.43], [4.23, 3.43, 6.2], [0.14, 10.23, 7.37], [5.81, 5.32, 4.19], [1.7, 6.47, 1.64], [3.05, 10.39, 4.42], [10.81, 11.2, 10.14], [5.56, 9.82, 6.09], [6.6, 1.59, 6.73], [7.2, 7.88, 4.47], [9.68, 2.32, 2.78], [10.14, 8.27, 5.64], [8.32, 8.1, 1.67], [4.69, 5.87, 1.45], [2.43, 8.68, 8.4], [5.97, 4.24, 10.72], [1.58, 2.24, 9.98], [6.4, 7.93, 10.93], [4.06, 9.94, 10.26], [11.14, 1.87, 7.82], [4.49, 1.61, 10.85], [4.11, 1.4, 2.76]]}}, "density": {"method": "The volume that VASP's r²SCAN+rVV10 gave after the learned potential's quench.", "known_error": "It was 4% from the measured density (root mean square) in 45 oxide glasses and dense films.", "g_per_cm3": 2.34}, "thermal_conductivity": {"method": "Calculated by the harmonic theory of Allen and Feldman, in r²SCAN+rVV10 without spin, by our plane-wave PAW DFT code. That relaxed the cell's atoms again at its volume, to 0.003 eV/Å, and found its force constants by perturbation theory, at 500 eV and Γ. They were interpolated to 4×4×4 wavevectors, with the long-ranged forces of the Born charges. A mode's diffusivity sums its couplings to the others by the heat flux, and we gave that sum's delta function a Gaussian's standard deviation of 1.5 meV, which is four spacings of the lower half of the modes. The modes have Bose–Einstein statistics, and the structure is frozen at every temperature. Anharmonicity, the long free paths of sound waves, any electrons' heat and a film's interfaces are left out.", "known_error": "It usually reads low, and it failed its check on films. For about 55 bulk oxide glasses at room temperature, it gave a median 0.8 of the measured value, and 0.65 to 1.1 for eight in ten. About a quarter of those were measured as diffusivities, which we multiplied by our own heat capacities. For 19 oxide and nitride films the median was 0.8 too, but that range was 0.5 to 1.6, and it predicted the changes between one laboratory's films no better than assuming none. In–Zn and In–Ga–Zn oxides read 0.45 to 0.75, and no oxide of Hf or Zr could be checked. Other temperatures are nearly unchecked, and the cold values can be much lower still, as Si₃N₄'s was at 100 K.", "cautions": ["Some of these results are doubtful; see the notes after them."], "at_300_k_w_per_m_k": 0.944, "along_x_y_and_z_at_300_k_w_per_m_k": [0.924, 1.03, 0.879], "by_temperature_w_per_m_k": {"100 K": 0.489, "150 K": 0.668, "200 K": 0.792, "250 K": 0.879, "300 K": 0.944, "400 K": 1.03, "500 K": 1.09, "600 K": 1.12}, "notes_on_the_results": {"cautions": ["In this cell, some interpolated modes away from Γ are imaginary, and are left out."]}}, "dielectric_response": {"method": "Perturbation theory in r²SCAN+rVV10 by our DFT code, on a shifted 2×2×2 mesh, with the ions' part from the harmonic modes at Γ. One soft mode can dominate that part in a cell.", "known_error": "These weren't themselves checked against measurements. In 356 oxide cells both constants were a median 2% above those of a method in VASP, whose static constant erred by about 25% against measured oxides. That one was 1.6 to 1.8 times too high for five of nine films with much La or Zr, and only 0.4 to 0.6 of the four highest measured constants, those of Nb₂O₅, SrTa₂O₆, LaLuO₃ and a bismuth borate.", "electronic_dielectric_constant": 2.24, "static_dielectric_constant": 4.71, "mean_born_charges_e": {"Mg": 2.0, "O": -1.62, "P": 3.49, "Si": 3.17}}, "run_times": ["r²SCAN+rVV10 relaxation, perturbation theory with a field and Allen–Feldman sums in our DFT code (99 atoms): 430 s on 16 vCPUs (AMD EPYC)."]}